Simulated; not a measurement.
{"material": "V₃B₂ on AlGaN₂(000-1)", "family": "contacts to nitride semiconductors", "design": {"semiconductor": "AlGaN2", "face": "(000-1)", "contact": "V3B2"}, "name": "V₃B₂ on AlGaN₂(000-1)", "semiconductor": "AlGaN2", "semiconductor_face": "(000-1)", "contact": "V3B2", "contact_structure": "relaxed from COD 1510850", "contact_space_group": "P4/mbm", "spin": "none, so any magnetic order is left out", "terminating_element": null, "segregated_element": null, "method": "Periodic cells of alternating semiconductor and contact, each with two interfaces and its own orientation of the contact, which takes the strain. The learned potential PET-MAD chose each cell's endings and arrangement. Our DFT code then relaxed all but the semiconductor's middle in r²SCAN (PAW, 480 eV). A barrier joins r²SCAN's Fermi level to the bulk's HSE06 band edges through the electrostatic potential in that middle, with spin–orbit coupling in the valence edge. It is the named face's, and the interface energy is the mean of that face's and the opposite one's. The interface energy is against the bulk semiconductor and the strained contact, whose strain energy is the learned potential's, at the chemical potentials given, which are in the middle of any range that is left free, and against the pure element for any added atoms. That with no reservoir has each cell at the potentials that favour it least, of those that the two crystals allow with the difference between the two mixed elements held as given. A relaxation has settled once its forces are under 0.12 eV/Å and the next step promises under 0.03 eV, or once they are under 0.35 eV/Å and two steps have gained under 0.03 eV.", "check_against_measurements": {"summary": "This method failed its comparison with measurements on such contacts. Against published electron barriers of 13 contacts on GaN and AlN, it was 1.16 eV off (root mean square), though studies of n-type and p-type layers differ by more than that among themselves. Within one study, the difference between two contacts was 1.00 eV off, which is worse than the 0.42 eV of predicting none. AlGaN₂, BN, most compounds and interface energies are unchecked. That comparison came before the search was made to favour stoichiometric faces, and a rerun of most of its cases was still worse than predicting none. The calculated gaps of GaN and AlN are 3.15 and 5.61 eV, against a measured 3.43 (Liu et al., MRS Proceedings) and 6.02 (Physical Review B 82, 075208, 2010). So these values are this method's, and aren't known to be a real contact's.", "properties": {}}, "notes": ["across this face the ordered alloy is a stack of pure planes, and each face is tried with only three of its four endings, so which parent compound's layer the contact meets, and a surplus of up to a plane, needn't be a preference", "on this polar face the barrier is rough, as the potential's slope in the semiconductor's middle is followed in a straight line to the face", "every interface is clean and at 0 K; the search lets the outer 3 to 4 Å of each crystal mix, which for a reactive metal can take up most or all of the contact, as that may be only 11 Å thick", "the search is short and can miss the lowest arrangement, and the barriers have no image lowering or band bending", "the k-mesh is shifted to leave out the zone's centre, so states at a band's very edge aren't sampled; a negative barrier means that the Fermi level lies in the band, and its size is rough", "VASP supplied the band edges' small steps from the k-mesh to the true extrema, and the spin–orbit shift", "the two mixed elements' chemical potentials differ as the energies of formation of AlN and GaN do, or as nearly as the contact allows", "in choosing the cells, any more or less N than a stoichiometric face has was priced at whichever end of the semiconductor's range of chemical potentials favours it least", "AlGaN₂ is an ordered crystal, which stands for the alloy with equal parts", "the search could add or remove outer atoms, so the element that meets the contact needn't be the one that usually ends this face"], "caution": "Some of these results are doubtful; see the notes after them.", "electron_barrier_eV": 1.62, "hole_barrier_eV": 2.56, "hse06_band_gap_eV": 4.18, "interface_energy_J_per_m2": 1.77, "interface_energy_with_no_reservoir_J_per_m2": 2.8, "values_are": "means over the cells", "cells_without_a_result": 0, "barrier_standard_error_eV": 0.19, "barrier_standard_error_is": "from the 0.27 eV by which such a contact's cells usually scatter", "chemical_potentials_against_the_elements_eV": {"Al": -2.6, "Ga": -0.65, "N": -0.65, "V": -0.66, "B": -0.99}, "cells": [{"contact_face": "(100)", "contact_strains_percent": [4.6, -4.4], "area_angstrom2": 34.3, "formula": "Al16B18Ga16N36V30", "electron_barrier_eV": 1.58, "hole_barrier_eV": 2.6, "interface_energy_J_per_m2": 1.89, "rough_electron_barrier_at_the_opposite_face_eV": 0.24, "k_mesh": [6, 6, 1], "largest_force_eV_per_angstrom": 0.112, "relaxation_settled": true, "thickest_mixed_layer_angstrom": 0.0, "contact_atoms": 48, "contact_atoms_over_3.6_angstrom_from_the_semiconductors": 28, "structure_from_the_learned_potential": {"lattice_angstrom": [[6.291, 0.0, 0.0], [3.145, 5.448, 0.0], [-1.498, 0.045, 35.269]], "species": ["V", "V", "B", "B", "V", "V", "V", "V", "B", "B", "N", "V", "N", "N", "N", "V", "Ga", "Ga", "N", "N", "Ga", "N", "N", "Ga", "Al", "Al", "Al", "Al", "N", "N", "N", "N", "Ga", "Ga", "Ga", "Ga", "N", "N", "N", "N", "Al", "Al", "Al", "Al", "N", "N", "N", "N", "Ga", "Ga", "Ga", "Ga", "N", "N", "N", "N", "Al", "Al", "Al", "Al", "N", "N", "N", "N", "Ga", "Ga", "Ga", "Ga", "N", "N", "N", "N", "Al", "Al", "Al", "Al", "N", "N", "N", "N", "V", "V", "V", "V", "B", "B", "V", "V", "B", "B", "V", "V", "V", "V", "B", "B", "V", "V", "B", "B", "V", "V", "V", "V", "B", "B", "V", "V", "B", "B", "V", "V", "V", "V", "B", "B"], "cartesian_positions_angstrom": [[4.662, 0.298, -13.062], [1.482, 0.281, -12.993], [4.618, 2.409, -12.386], [1.527, 2.417, -12.406], [3.068, 3.988, -12.003], [6.22, 3.924, -11.927], [3.044, 1.223, -11.29], [6.24, 1.359, -11.228], [7.765, 5.224, -10.927], [4.33, 5.122, -10.527], [6.287, 3.181, -9.912], [1.816, 2.958, -10.192], [3.359, 4.133, -9.845], [4.634, 0.782, -9.897], [1.542, 0.905, -9.852], [4.54, 2.746, -10.161], [1.578, 0.895, -7.931], [4.7, 0.832, -7.956], [1.599, 2.74, -7.325], [4.713, 2.691, -7.336], [6.29, 3.613, -7.939], [3.129, -0.041, -7.292], [6.291, 0.059, -7.223], [3.171, 3.721, -7.797], [0.001, 0.022, -5.338], [7.871, 2.725, -5.376], [6.288, 5.436, -5.376], [4.721, 2.71, -5.379], [4.706, 0.907, -4.823], [6.291, 3.618, -4.84], [1.582, 0.916, -4.826], [3.152, 3.635, -4.842], [4.718, 0.908, -2.846], [6.291, 3.632, -2.846], [1.573, 0.908, -2.846], [3.145, 3.632, -2.846], [0.0, 0.0, -2.178], [7.864, 2.724, -2.178], [6.291, 5.448, -2.178], [4.718, 2.724, -2.178], [0.0, 0.0, -0.286], [7.864, 2.724, -0.286], [6.291, 5.448, -0.286], [4.718, 2.724, -0.286], [4.718, 0.908, 0.286], [6.291, 3.632, 0.286], [1.573, 0.908, 0.286], [3.145, 3.632, 0.286], [4.718, 0.908, 2.252], [6.291, 3.632, 2.252], [1.573, 0.908, 2.252], [3.145, 3.632, 2.252], [0.0, 0.0, 2.919], [7.864, 2.724, 2.919], [6.291, 5.448, 2.919], [4.718, 2.724, 2.919], [0.001, -0.003, 4.802], [7.865, 2.728, 4.805], [6.292, 5.445, 4.802], [4.719, 2.728, 4.805], [4.718, 0.908, 5.382], [6.291, 3.631, 5.407], [1.573, 0.908, 5.382], [3.146, 3.631, 5.407], [1.572, 0.91, 7.32], [4.718, 0.911, 7.32], [3.145, 3.635, 7.364], [6.291, 3.635, 7.364], [6.29, 0.019, 8.018], [3.145, 0.019, 8.018], [4.718, 2.71, 8.04], [1.572, 2.71, 8.04], [6.292, 0.039, 9.884], [3.146, 0.039, 9.884], [4.718, 2.645, 9.906], [1.572, 2.645, 9.906], [6.29, 3.676, 10.468], [3.145, 3.676, 10.468], [4.718, 0.857, 10.588], [1.573, 0.857, 10.588], [7.866, 4.273, 11.929], [4.721, 4.273, 11.929], [4.72, 1.204, 12.692], [1.575, 1.204, 12.692], [6.293, 5.189, 13.165], [3.148, 5.189, 13.165], [6.293, 3.066, 13.605], [3.147, 3.066, 13.605], [6.292, 0.983, 14.341], [3.146, 0.983, 14.341], [7.865, 4.823, 14.724], [4.72, 4.823, 14.724], [4.719, 2.102, 15.538], [1.574, 2.102, 15.538], [6.292, 3.675, 15.889], [3.146, 3.675, 15.889], [6.292, 0.354, 16.557], [3.147, 0.354, 16.556], [6.292, 2.476, 17.18], [3.146, 2.475, 17.18], [4.719, 4.062, 17.547], [7.865, 4.062, 17.547], [4.72, 1.34, 18.402], [1.573, 1.34, 18.402], [6.291, 5.195, 18.759], [3.147, 5.198, 18.762], [6.29, 3.076, 19.398], [3.15, 3.078, 19.399], [6.293, 0.952, 20.055], [3.148, 0.957, 20.037], [4.715, 4.81, 20.405], [7.87, 4.81, 20.398], [4.722, 2.091, 21.264], [1.572, 2.086, 21.255], [6.286, 3.682, 21.618], [3.158, 3.67, 21.621]]}, "structure_relaxed_in_r2scan": {"lattice_angstrom": [[6.291, 0.0, 0.0], [3.145, 5.448, 0.0], [-1.494, 0.084, 35.264]], "species": ["V", "V", "B", "B", "V", "V", "V", "V", "B", "B", "N", "V", "N", "N", "N", "V", "Ga", "Ga", "N", "N", "Ga", "N", "N", "Ga", "Al", "Al", "Al", "Al", "N", "N", "N", "N", "Ga", "Ga", "Ga", "Ga", "N", "N", "N", "N", "Al", "Al", "Al", "Al", "N", "N", "N", "N", "Ga", "Ga", "Ga", "Ga", "N", "N", "N", "N", "Al", "Al", "Al", "Al", "N", "N", "N", "N", "Ga", "Ga", "Ga", "Ga", "N", "N", "N", "N", "Al", "Al", "Al", "Al", "N", "N", "N", "N", "V", "V", "V", "V", "B", "B", "V", "V", "B", "B", "V", "V", "V", "V", "B", "B", "V", "V", "B", "B", "V", "V", "V", "V", "B", "B", "V", "V", "B", "B", "V", "V", "V", "V", "B", "B"], "cartesian_positions_angstrom": [[4.654, 0.252, -13.068], [1.475, 0.234, -13.0], [4.598, 2.364, -12.403], [1.515, 2.379, -12.409], [3.076, 3.975, -12.007], [6.217, 3.885, -11.949], [3.001, 1.211, -11.305], [6.243, 1.338, -11.2], [7.76, 5.221, -10.938], [4.347, 5.116, -10.575], [6.272, 3.178, -9.892], [1.82, 2.942, -10.192], [3.363, 4.11, -9.838], [4.622, 0.765, -9.895], [1.528, 0.883, -9.849], [4.533, 2.726, -10.223], [1.573, 0.899, -7.941], [4.689, 0.834, -7.967], [1.605, 2.747, -7.324], [4.711, 2.686, -7.31], [6.282, 3.608, -7.965], [3.12, -0.044, -7.281], [6.286, 0.058, -7.22], [3.187, 3.721, -7.849], [-0.002, 0.021, -5.348], [7.872, 2.731, -5.394], [6.284, 5.436, -5.383], [4.718, 2.711, -5.389], [4.704, 0.906, -4.807], [6.291, 3.619, -4.824], [1.58, 0.92, -4.813], [3.152, 3.637, -4.823], [4.718, 0.908, -2.846], [6.291, 3.632, -2.846], [1.573, 0.908, -2.846], [3.145, 3.632, -2.846], [0.0, 0.0, -2.178], [7.864, 2.724, -2.178], [6.291, 5.448, -2.178], [4.718, 2.724, -2.178], [0.0, 0.0, -0.286], [7.864, 2.724, -0.286], [6.291, 5.448, -0.286], [4.718, 2.724, -0.286], [4.718, 0.908, 0.286], [6.291, 3.632, 0.286], [1.573, 0.908, 0.286], [3.145, 3.632, 0.286], [4.718, 0.908, 2.252], [6.291, 3.632, 2.252], [1.573, 0.908, 2.252], [3.145, 3.632, 2.252], [0.0, 0.0, 2.919], [7.864, 2.724, 2.919], [6.291, 5.448, 2.919], [4.718, 2.724, 2.919], [0.0, -0.001, 4.815], [7.864, 2.73, 4.818], [6.291, 5.447, 4.815], [4.718, 2.73, 4.818], [4.718, 0.912, 5.371], [6.291, 3.634, 5.398], [1.573, 0.912, 5.371], [3.146, 3.634, 5.398], [1.573, 0.915, 7.325], [4.719, 0.915, 7.325], [3.146, 3.637, 7.378], [6.291, 3.637, 7.377], [6.292, 0.023, 7.99], [3.146, 0.023, 7.99], [4.719, 2.714, 8.021], [1.573, 2.714, 8.021], [6.292, 0.044, 9.883], [3.146, 0.044, 9.883], [4.719, 2.649, 9.916], [1.574, 2.649, 9.916], [6.292, 3.687, 10.434], [3.146, 3.687, 10.434], [4.719, 0.861, 10.548], [1.574, 0.862, 10.548], [7.865, 4.233, 11.944], [4.718, 4.233, 11.944], [4.718, 1.192, 12.706], [1.574, 1.193, 12.706], [6.291, 5.18, 13.171], [3.146, 5.18, 13.171], [6.29, 3.045, 13.646], [3.145, 3.045, 13.647], [6.292, 0.968, 14.346], [3.146, 0.967, 14.346], [7.863, 4.813, 14.741], [4.718, 4.813, 14.742], [4.716, 2.089, 15.538], [1.572, 2.089, 15.539], [6.29, 3.654, 15.902], [3.146, 3.655, 15.903], [6.293, 0.335, 16.558], [3.145, 0.335, 16.558], [6.29, 2.458, 17.183], [3.145, 2.457, 17.184], [4.72, 4.036, 17.543], [7.863, 4.036, 17.541], [4.718, 1.314, 18.4], [1.572, 1.314, 18.402], [6.29, 5.174, 18.759], [3.146, 5.18, 18.76], [6.288, 3.054, 19.392], [3.149, 3.06, 19.393], [6.288, 0.93, 20.042], [3.143, 0.936, 20.024], [4.713, 4.796, 20.393], [7.866, 4.794, 20.388], [4.717, 2.076, 21.258], [1.567, 2.076, 21.236], [6.285, 3.673, 21.61], [3.151, 3.666, 21.607]]}}, {"contact_face": "(101)", "contact_strains_percent": [-2.4, -4.4], "area_angstrom2": 34.3, "formula": "Al16B17Ga16N37V27", "electron_barrier_eV": 1.65, "hole_barrier_eV": 2.53, "interface_energy_J_per_m2": 1.64, "rough_electron_barrier_at_the_opposite_face_eV": 1.69, "k_mesh": [6, 4, 1], "largest_force_eV_per_angstrom": 0.079, "relaxation_settled": true, "thickest_mixed_layer_angstrom": 1.2, "contact_atoms": 44, "contact_atoms_over_3.6_angstrom_from_the_semiconductors": 18, "structure_from_the_learned_potential": {"lattice_angstrom": [[4.718, 2.724, 0.0], [-3.145, 5.448, 0.0], [1.02, -1.794, 34.273]], "species": ["V", "V", "B", "V", "B", "V", "V", "B", "B", "V", "V", "N", "N", "V", "N", "N", "V", "Ga", "N", "Ga", "N", "N", "Ga", "N", "Ga", "Al", "Al", "Al", "Al", "N", "N", "N", "N", "Ga", "Ga", "Ga", "Ga", "N", "N", "N", "N", "Al", "Al", "Al", "Al", "N", "N", "N", "N", "Ga", "Ga", "Ga", "Ga", "N", "N", "N", "N", "Al", "Al", "Al", "Al", "N", "N", "N", "N", "Ga", "Ga", "Ga", "Ga", "N", "N", "N", "N", "Al", "Al", "Al", "Al", "N", "N", "N", "N", "B", "V", "N", "V", "V", "B", "B", "V", "V", "B", "V", "B", "V", "V", "B", "V", "B", "V", "V", "B", "V", "B", "V", "V", "B", "V", "B", "V", "V", "B", "V", "B"], "cartesian_positions_angstrom": [[1.369, 5.809, -13.891], [-0.655, 3.816, -13.47], [0.621, 7.808, -13.395], [-0.941, 6.267, -13.101], [2.204, 7.446, -12.708], [1.927, 3.303, -12.53], [-0.081, 1.349, -12.343], [0.561, 5.02, -11.994], [-0.009, 3.568, -11.318], [2.598, 5.535, -11.226], [0.564, 7.226, -11.218], [-1.465, 7.047, -11.296], [3.237, 3.723, -10.887], [-1.395, 5.147, -10.781], [1.786, 6.699, -9.895], [-0.328, 3.473, -9.881], [0.119, 1.657, -10.1], [1.583, 6.386, -8.014], [0.027, -0.022, -7.234], [-0.004, 3.656, -7.935], [0.024, 5.462, -7.327], [1.561, 2.701, -7.321], [-1.557, 6.292, -8.139], [-1.581, 2.748, -7.279], [3.16, 3.62, -7.602], [-1.578, 2.748, -5.353], [0.007, 5.459, -5.405], [0.025, -0.012, -5.344], [1.552, 2.702, -5.376], [1.569, 6.352, -4.81], [-1.562, 6.352, -4.816], [3.14, 3.631, -4.856], [0.002, 3.639, -4.834], [1.573, 6.356, -2.846], [-1.573, 6.356, -2.846], [3.145, 3.632, -2.846], [0.0, 3.632, -2.846], [-1.573, 2.724, -2.178], [0.0, 5.448, -2.178], [0.0, 0.0, -2.178], [1.573, 2.724, -2.178], [-1.573, 2.724, -0.286], [0.0, 5.448, -0.286], [0.0, 0.0, -0.286], [1.573, 2.724, -0.286], [1.573, 6.356, 0.286], [-1.573, 6.356, 0.286], [3.145, 3.632, 0.286], [0.0, 3.632, 0.286], [1.573, 6.356, 2.252], [-1.573, 6.356, 2.252], [3.145, 3.632, 2.252], [0.0, 3.632, 2.252], [-1.573, 2.724, 2.919], [0.0, 5.448, 2.919], [0.0, 0.0, 2.919], [1.573, 2.724, 2.919], [-1.571, 2.722, 4.81], [0.0, 5.451, 4.81], [0.001, 0.002, 4.804], [1.575, 2.723, 4.801], [1.574, 6.361, 5.388], [-1.578, 6.36, 5.398], [3.144, 3.625, 5.399], [0.006, 3.629, 5.384], [0.016, 3.629, 7.329], [1.573, 6.369, 7.338], [3.143, 3.614, 7.353], [1.561, 0.921, 7.353], [-0.004, 5.45, 7.979], [3.151, 5.442, 7.982], [0.0, 0.005, 8.066], [1.572, 2.73, 8.076], [-1.555, 2.748, 9.828], [-0.034, 5.426, 9.839], [-3.094, 5.433, 9.958], [1.51, 2.709, 9.977], [1.574, 6.3, 10.406], [-0.062, 3.658, 10.479], [3.169, 3.675, 10.508], [-1.523, 6.338, 10.523], [3.074, 3.696, 11.95], [1.391, 5.899, 12.257], [0.71, 2.274, 12.577], [-0.461, 3.757, 12.54], [-1.089, 6.358, 12.56], [3.706, 2.368, 12.891], [-2.5, 4.801, 13.363], [1.894, 3.348, 13.668], [-0.138, 1.384, 14.022], [0.474, 5.016, 14.084], [2.626, 5.598, 14.442], [-0.023, 3.494, 14.811], [0.607, 7.065, 14.928], [-1.388, 5.125, 15.3], [3.026, 3.645, 15.547], [1.46, 2.12, 15.841], [-0.088, 0.559, 16.12], [1.178, 4.582, 16.293], [-0.828, 2.595, 16.7], [-0.204, 6.215, 16.855], [1.913, 6.791, 17.151], [-0.705, 4.655, 17.454], [3.071, 2.824, 17.656], [1.064, 0.85, 18.04], [2.334, 4.832, 18.227], [0.775, 3.308, 18.531], [-0.777, 1.773, 18.831], [0.486, 5.768, 18.976], [-1.514, 3.782, 19.385], [2.244, 1.973, 19.58], [4.356, 2.532, 19.845], [-1.383, 5.864, 20.119]]}, "structure_relaxed_in_r2scan": {"lattice_angstrom": [[4.718, 2.724, 0.0], [-3.145, 5.448, 0.0], [1.082, -1.675, 34.27]], "species": ["V", "V", "B", "V", "B", "V", "V", "B", "B", "V", "V", "N", "N", "V", "N", "N", "V", "Ga", "N", "Ga", "N", "N", "Ga", "N", "Ga", "Al", "Al", "Al", "Al", "N", "N", "N", "N", "Ga", "Ga", "Ga", "Ga", "N", "N", "N", "N", "Al", "Al", "Al", "Al", "N", "N", "N", "N", "Ga", "Ga", "Ga", "Ga", "N", "N", "N", "N", "Al", "Al", "Al", "Al", "N", "N", "N", "N", "Ga", "Ga", "Ga", "Ga", "N", "N", "N", "N", "Al", "Al", "Al", "Al", "N", "N", "N", "N", "B", "V", "N", "V", "V", "B", "B", "V", "V", "B", "V", "B", "V", "V", "B", "V", "B", "V", "V", "B", "V", "B", "V", "V", "B", "V", "B", "V", "V", "B", "V", "B"], "cartesian_positions_angstrom": [[1.328, 5.75, -13.892], [-0.692, 3.758, -13.467], [0.579, 7.746, -13.39], [-0.983, 6.206, -13.106], [2.164, 7.373, -12.692], [1.868, 3.246, -12.528], [-0.141, 1.27, -12.34], [0.518, 4.973, -11.986], [-0.047, 3.504, -11.322], [2.537, 5.505, -11.241], [0.497, 7.15, -11.232], [-1.509, 6.974, -11.318], [3.145, 3.689, -10.867], [-1.422, 5.105, -10.791], [1.769, 6.745, -9.891], [-0.383, 3.409, -9.897], [0.002, 1.564, -10.084], [1.584, 6.392, -7.989], [0.026, -0.034, -7.194], [-0.011, 3.632, -7.946], [0.016, 5.455, -7.341], [1.59, 2.728, -7.329], [-1.588, 6.312, -8.091], [-1.587, 2.754, -7.255], [3.205, 3.64, -7.815], [-1.581, 2.733, -5.364], [0.004, 5.455, -5.42], [0.012, -0.005, -5.339], [1.572, 2.718, -5.405], [1.566, 6.35, -4.793], [-1.56, 6.36, -4.808], [3.141, 3.632, -4.807], [0.003, 3.635, -4.824], [1.573, 6.356, -2.846], [-1.573, 6.356, -2.846], [3.145, 3.632, -2.846], [0.0, 3.632, -2.846], [-1.573, 2.724, -2.178], [0.0, 5.448, -2.178], [0.0, 0.0, -2.178], [1.573, 2.724, -2.178], [-1.573, 2.724, -0.286], [0.0, 5.448, -0.286], [0.0, 0.0, -0.286], [1.573, 2.724, -0.286], [1.573, 6.356, 0.286], [-1.573, 6.356, 0.286], [3.145, 3.632, 0.286], [0.0, 3.632, 0.286], [1.573, 6.356, 2.252], [-1.573, 6.356, 2.252], [3.145, 3.632, 2.252], [0.0, 3.632, 2.252], [-1.573, 2.724, 2.919], [0.0, 5.448, 2.919], [0.0, 0.0, 2.919], [1.573, 2.724, 2.919], [-1.574, 2.72, 4.817], [-0.002, 5.449, 4.816], [-0.002, -0.001, 4.81], [1.572, 2.719, 4.808], [1.572, 6.359, 5.386], [-1.58, 6.356, 5.394], [3.142, 3.622, 5.393], [0.003, 3.628, 5.38], [0.013, 3.625, 7.337], [1.567, 6.366, 7.347], [3.142, 3.606, 7.355], [1.561, 0.912, 7.361], [-0.004, 5.442, 7.976], [3.146, 5.436, 7.963], [-0.0, 0.002, 8.055], [1.569, 2.723, 8.058], [-1.576, 2.732, 9.825], [-0.04, 5.428, 9.864], [-3.094, 5.425, 9.975], [1.507, 2.69, 9.977], [1.569, 6.296, 10.399], [-0.078, 3.64, 10.449], [3.154, 3.664, 10.49], [-1.526, 6.333, 10.514], [3.036, 3.713, 11.931], [1.399, 5.918, 12.276], [0.726, 2.275, 12.584], [-0.387, 3.753, 12.47], [-1.012, 6.398, 12.616], [3.74, 2.405, 12.899], [-2.484, 4.83, 13.366], [1.916, 3.388, 13.664], [-0.104, 1.433, 14.036], [0.486, 5.051, 14.09], [2.632, 5.649, 14.474], [-0.003, 3.527, 14.803], [0.632, 7.112, 14.931], [-1.366, 5.16, 15.317], [3.049, 3.699, 15.538], [1.481, 2.171, 15.855], [-0.068, 0.612, 16.118], [1.19, 4.627, 16.29], [-0.81, 2.639, 16.71], [-0.186, 6.26, 16.852], [1.931, 6.843, 17.159], [-0.687, 4.702, 17.465], [3.091, 2.883, 17.658], [1.087, 0.902, 18.042], [2.354, 4.885, 18.227], [0.796, 3.36, 18.535], [-0.761, 1.821, 18.845], [0.5, 5.818, 18.973], [-1.504, 3.826, 19.393], [2.26, 2.022, 19.593], [4.37, 2.582, 19.855], [-1.367, 5.913, 20.129]]}}], "notes_on_the_results": {"notes": ["in cells 1 and 2 the two interfaces together hold much more N than the semiconductor's formula gives, as the search could add and remove atoms; a real contact with less N to draw on could have another barrier", "the search could add or remove atoms at the chemical potentials given, as if from a reservoir, and the interface energy includes what that gained; had the two crystals been their only source, with pure elements left over or the alloy's proportions shifted, the same cells would give 2.80 J/m², or less if those elements reacted in turn"]}, "run_times": ["structure search with the learned potential PET-MAD, 2 runs (113 to 116 atoms): 595 to 903 s each on 16 vCPUs (AMD EPYC).", "r²SCAN relaxation in our DFT code, 2 runs (113 to 116 atoms): 181 to 367 s each on 16 vCPUs (AMD EPYC).", "r²SCAN single point in our DFT code (116 atoms): 736 s on 16 vCPUs (Intel Xeon).", "r²SCAN single point in our DFT code (113 atoms): 76 s on 16 vCPUs (AMD EPYC)."]}